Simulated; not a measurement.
{"formula": "BiPdF6", "space_group": "Fm-3m", "property": "Bader charges", "method": {"name": "r²SCAN, with Bader's analysis of the density", "program": "our DFT code", "known_error": "In our tests on over 100 crystals, our DFT code's and VASP's mean charges of an element differed by 0.01 e in the median, and by about 0.3 e at most, in perchlorates, where our DFT code's match a calculation with all the electrons."}, "notes": ["A Bader charge is not an oxidation state: in a salt it's usually smaller, and in an alloy it also counts how the atoms share the space.", "Our own script averages the atoms' charges, and gives any maximum of the density on a bond between two like atoms of a non-metal or metalloid to those atoms.", "Electrons between the atoms, as in an electride, count as an atom's unless the density has a maximum there.", "The values leave out spin–orbit coupling.", "The remaining notes are on the crystal's structure and ground state.", "Without a U, r²SCAN can turn an insulating oxide or halide with moments into a metal.", "r²SCAN can give a metal moments that are too large, or that the real one lacks, and can choose the wrong order."], "caution": "The crystal's structure or ground state is in some doubt; see the notes after the results.", "structure": {"cell": {"a": 8.494}, "sites": [["Bi", "4a", 0, 0, 0], ["Pd", "4b", 0.5, 0.5, 0.5], ["F", "24e", 0.2604, 0, 0]], "relaxed_in": "r²SCAN", "starting_structure": "a calculated one from the Alexandria database"}, "values": {"mean_charges_e": {"Bi": 2.4, "Pd": 1.63, "F": -0.67}, "mean_basin_volumes_Å3": {"Bi": 16.8, "Pd": 12.6, "F": 16.6}}, "ground_state": {"method": "r²SCAN", "program": "our DFT code", "energy_above_hull_meV_per_atom": 95, "magnetic_order": "ferromagnetic"}, "notes_on_the_results": {"notes": ["The basins leave out 16% of the cell, where the density is under 0.001 electrons per bohr³.", "The remaining notes are on the crystal's structure and ground state.", "A distortion to a lower symmetry strains the crystal by up to 0.4% and shifts atoms by up to 0.02 Å, which is averaged out in the structure that is given."]}, "run_times": {"this_property": ["Our DFT code, r²SCAN single point with Bader charges (8 atoms, 600 k-points, spin-polarised): 36 s on 4 vCPUs (AMD EPYC)."]}}